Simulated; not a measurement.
{"formula": "MgIn", "space_group": "P4/mmm", "property": "optical response and colour of a metal", "method": {"name": "r²SCAN", "program": "dft", "known_error": "In our tests on 21 metals, its reflectance near 633 nm missed the measured one by 4 percentage points in the median, but by 19 to 28 in copper, TiN and AuAl₂, and in an earlier test by 38 in VN."}, "notes": ["The spectrum is that of independent particles, without local fields or spin–orbit coupling. The free electrons' damping isn't calculated, but taken as 0.1 eV. The transitions between bands are smeared by 0.1 eV, and their lifetimes, which would smooth peaks and dips, are left out.", "A reflectance is a flat surface's at normal incidence, and the colour is that of its mirror reflection in daylight. They and ε are means over polarisations. The film is free-standing and has that mean ε, and the sunlight is AM1.5G. The sphere is far smaller than the wavelength, and a value for a range is a mean over photon energy.", "The lowest plasmon is taken as the first energy at which ε₁ rises through zero with an ε₂ under 2, or under 5 if that zero is sharp. The strongest peak of energy loss can lie far higher. Over 8 eV ε₁ often grazes zero, so the plasmon can be many eV wide, and another zero could have counted. Its energy hasn't been tested against measurement."], "structure": {"cell": {"a": 3.218, "c": 4.38}, "sites": [["Mg", "1a", 0, 0, 0], ["In", "1d", 0.5, 0.5, 0.5]], "relaxed_in": "r²SCAN", "starting_structure": "a measured one from the Crystallography Open Database"}, "values": {"unscreened_plasma_energy_of_free_electrons_eV": 9.61, "least_unscreened_plasma_energy_over_polarisations_eV": 9.12, "polarisation_of_plasmon_and_onset": "none, as they are those of the mean ε", "lowest_plasmon_eV": 11.56, "interband_onset_eV": null, "reflectance_percent": {"450 nm": 83, "550 nm": 85, "633 nm": 81, "650 nm": 80}, "permittivity_at_633_nm": {"ε1": -29, "ε2": 35}, "interband_ε2": {"0.5 eV": 4.3, "0.75 eV": 3.1, "1 eV": 13, "1.25 eV": 36, "1.5 eV": 16, "2 eV": 31, "3 eV": 6.7, "5 eV": 1.2}, "plasmonic_quality_−ε1/ε2_at_633_nm": 0.82, "colour_CIELAB": {"L*": 93, "a*": -1, "b*": 0, "C*": 2}, "sunlight_absorbed_by_an_opaque_piece_percent": 16, "daylight_through_a_10_nm_film_percent": 12, "width_of_hyperbolic_range_eV": 0.1, "absorption_of_a_small_sphere_in_water_um2_per_um3": {"400 to 700 nm": 5.5, "700 to 1350 nm": 3.0}, "mean_interband_ε2_from_800_to_2500_nm": 16}, "ground_state": {"method": "r²SCAN", "program": "dft", "energy_above_hull_meV_per_atom": 0, "magnetic_order": "none"}, "notes_on_the_results": {"notes": ["The free electrons' plasma energy is 9.61 eV (9.9 across c and 9.1 along c). With the transitions between bands, the lowest plasmon lies at 11.56 eV, where the mean ε₁ rises through zero and ε₂, with the free electrons' part, is 0.08. By axis, the lowest plasmons are: none under 8 eV across c and 1.55 eV along c.", "Up to 8 eV, the mean ε₂ of the transitions between bands has local peaks of 44 at 1.2 eV and 38 at 1.9 eV. It is already over 1 at 0.3 eV, the lowest energy that is looked at, so no onset is given. A clear window, in which it stays under 1 just above the plasmon, is looked for only where the plasmon lies under 5 eV.", "At 633 nm, by axis, ε is −39 + 22i across c and −7.4 + 61i along c. Depending on the polarisation, it reflects 86% across c and 72% along c, a contrast of 15 points by the unrounded values.", "Between 0.5 and 5 eV, a small sphere of it in water absorbs with its most prominent peak at 1.52 eV, where its cross-section for each volume is 20 μm² per μm³ and ε is −4.0 + 2.9i for the polarisation that absorbs most. By 5 eV that cross-section has risen further, to 97. The sphere's plasmon needs ε₁ near −3.5 and a small ε₂.", "From 1.58 eV to 1.68 eV the crystal is hyperbolic: ε₁ is negative for one polarisation and positive for another, and in both larger in size than ε₂. The loss matters least at 1.59 eV, where ε is −35 + 27i across c and 5.7 + 3.9i along c. Its lower end is set by the positive ε₁, where ε is 2.7 + 3.4i along c. Its upper end is set by the negative ε₁, where ε is −31 + 31i across c."]}, "run_times": {"this_property": ["r²SCAN single point with independent-particle optics (2 atoms, 1,280 k-points, 14 empty bands): 2.4 min on 4 vCPUs (AMD EPYC)."]}}